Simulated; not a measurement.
{"formula": "Ba3Ag2Ge3", "space_group": "Cmcm", "property": "orbital make-up of the electronic states", "method": {"name": "r²SCAN, with Löwdin's projections of the states", "program": "our DFT code", "known_error": "In our tests on 61 crystals, our DFT code and VASP agreed within 0.05 eV on a centre and 1 point on a share nine times in ten, but another choice of orbitals often changes a share by 10 to 60% of itself, and typically moves a centre by 0.1 eV, or by 0.3 for an early metal's d and 0.7 for a metal's p."}, "notes": ["Our DFT code projects the states on free atoms' orbitals, made orthogonal by Löwdin's method, and our own script averages over energy, so counts and shares are approximate.", "A shell's centre is the mean energy of the middle 80% of its filled states, over all its element's atoms, and its marks are the means around their 10% and 90% points. Its count includes its share of the bonds, so a formally empty shell has one too.", "Energies are from the Fermi level, and states are counted down to −12 eV, or −17 for Ba 5p, Ge 4s and Ge 4p. A shell may have gaps between its marks, so its centre is a mean and needn't be a level. Weight in a distant band can pull a mark far out, and the centre too.", "Densities of states are of both spins, and are converged to about 5%, except beside narrow peaks and in dips. Those at the Fermi level are averaged over about 0.1 eV, so beside a steep edge they take in its tail.", "The rest of the states lies in shells that aren't named, such as most elements' outer s, or in no orbital, as between the atoms. Most metals' empty p shells aren't projected on, so their neighbours' counts and shares take in part of that weight.", "The empty d shell of Ba is projected on for the shares, and not for the counts.", "The d shell of Ba is wide enough to take in part of the neighbours' states, so its weight at the Fermi level can be too high.", "These states are calculated without spin–orbit coupling, which would split Ba 5p."], "caution": "The crystal's structure or ground state is in some doubt; see the notes after the results.", "values": {"filled_shells": {"Ba 5p": {"electrons_per_atom": 6.0, "centre_eV": -13.69, "lower_mark_eV": -13.9, "upper_mark_eV": -13.3}, "Ag 4d": {"electrons_per_atom": 9.8, "centre_eV": -4.84, "lower_mark_eV": -5.1, "upper_mark_eV": -4.4}, "Ge 4s": {"electrons_per_atom": 1.6, "centre_eV": -7.91, "lower_mark_eV": -9.6, "upper_mark_eV": -4.2}, "Ge 4p": {"electrons_per_atom": 3.6, "centre_eV": -1.64, "lower_mark_eV": -5.4, "upper_mark_eV": -0.3}}, "states_at_the_fermi_level_per_eV_per_atom": 0.57, "mean_states_per_eV_per_atom_in_ranges_from_the_fermi_level": {"−1.5 to 0 eV": 0.66, "−0.3 to 0 eV": 0.62, "0 to 0.3 eV": 0.52, "0 to 1.5 eV": 0.48}, "shares_at_the_fermi_level_percent": {"Ge 4p": 56, "Ba 5d": 32, "Ag 4d": 3, "Ge 4s": 1, "the rest": 7}, "states_at_the_fermi_level_per_eV_per_atom_of_its_element": {"Ba 5d": 0.49, "Ag 4d": 0.078, "Ge 4s": 0.013, "Ge 4p": 0.86}}, "structure": {"cell": {"a": 4.74, "b": 12, "c": 16.762}, "sites": [["Ba", "4c", 0, 0.065, 0.25], ["Ba", "8f", 0, 0.3532, 0.0991], ["Ag", "8f", 0, 0.3552, 0.615], ["Ge", "4c", 0, 0.7701, 0.25], ["Ge", "8f", 0, 0.0782, 0.0458]], "relaxed_in": "r²SCAN", "starting_structure": "a calculated one from the Alexandria database"}, "ground_state": {"method": "r²SCAN", "program": "our DFT code", "energy_above_hull_meV_per_atom": 49, "magnetic_order": "ferromagnetic", "kind_of_order_is_decided_in_this_method": false}, "notes_on_the_results": {"notes": ["Within 1.5 eV of the Fermi level the density of states, per eV and atom and averaged over about 0.1 eV, is highest (1.07) at +1.40 eV. Within 1.5 eV of the Fermi level it is lowest (0.092) at +0.75 eV.", "The remaining notes are on the crystal's structure and ground state.", "The magnetic order is undecided, since a rougher run with opposed spins, which are slight within the atomic spheres, ended near or below parallel spins and wasn't followed up. DFT often gives a metal weak moments that the real one lacks, so this one's may not be real."]}, "run_times": {"this_property": ["Our DFT code, r²SCAN single point with density of states, 2 runs (16 atoms, 192 k-points, 900-point k-mesh for the density of states, spin-polarised): 5.5 to 8.3 min each on 16 vCPUs (Intel Xeon).", "Of these, the runs added for the analysis of the shells (methods run: r²SCAN) used 89 vCPU-minutes.", "Of these, the runs added for the analysis of the Fermi level (methods run: r²SCAN) used 2.2 vCPU-hours.", "A calculation may also rest on runs that weren't added for it."]}}